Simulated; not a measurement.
{"formula": "LiPu4O12", "space_group": "P-1", "property": "electric field gradients and quadrupole couplings", "method": {"name": "r²SCAN+U (U = 1 eV on Pu)", "program": "dft", "known_error": "In our tests on 74 crystals, none a known magnet or with a U, 83 quadrupole couplings lay typically 10% from the measured ones, but small ones can be far off, and in four salts with nearly degenerate d orbitals Fe's Mössbauer splittings were mostly 1.6 to 3 times too large."}, "notes": ["The gradients are for atoms at rest. Vzz is the tensor's principal value of largest size. A coupling is the size of eQVzz/h, for the isotope's tabulated quadrupole moment Q (Stone, IAEA, INDC(NDS)-0833, 2021). A site's number counts its element's sites in the structure's order.", "Spin–orbit coupling is left out, which can move the gradients at and beside Pu. In our tests it moved some heavy elements' by next to nothing, and Bi's in Bi₂Se₃ by over half.", "The gradients are those of the magnetic state, whose order, uneven filling of the orbitals or slight distortion can give a site a gradient or an asymmetry that the structure's symmetry forbids. Where it makes a site's atoms differ, the largest is given. An NQR line leaves out the hyperfine field of that order, which would split it.", "The remaining notes are on the crystal's structure and ground state.", "With spin–orbit coupling a gap in r²SCAN+U is usually too narrow, so it needn't be nearer the real one than the gap without.", "r²SCAN+U can choose the wrong magnetic order, or give one to a crystal that really has none.", "With a U, an order of the f orbitals can distort a crystal far more than it really does."], "caution": "Some of these results are doubtful; see the notes after them.", "structure": {"cell": {"a": 6.715, "b": 7.044, "c": 7.059, "alpha": 110.18, "beta": 108.71, "gamma": 107.96}, "sites": [["Li", "1a", 0, 0, 0], ["Pu", "1b", 0, 0, 0.5], ["Pu", "1c", 0, 0.5, 0], ["Pu", "1d", 0.5, 0, 0], ["Pu", "1h", 0.5, 0.5, 0.5], ["O", "2i", 0.0229, 0.7451, 0.3367], ["O", "2i", 0.1674, 0.3875, 0.153], ["O", "2i", 0.1946, 0.002, 0.8397], ["O", "2i", 0.3197, 0.2192, 0.4678], ["O", "2i", 0.3499, 0.8165, 0.1057], ["O", "2i", 0.3864, 0.6435, 0.6785]], "relaxed_in": "r²SCAN+U (U = 1 eV on Pu)", "starting_structure": "a calculated one from the Alexandria database"}, "values": {"sites": {"Li": {"Vzz_1e21_V_per_m2": -0.36, "asymmetry": 0.62, "Vzz_axis": "towards a neighbouring O", "isotope": "7Li", "quadrupole_coupling_size_MHz": 0.351, "highest_NQR_line_MHz": 0.186}, "Pu1": {"Vzz_1e21_V_per_m2": null}, "Pu2": {"Vzz_1e21_V_per_m2": null}, "Pu3": {"Vzz_1e21_V_per_m2": null}, "Pu4": {"Vzz_1e21_V_per_m2": null}, "O1": {"Vzz_1e21_V_per_m2": 4.76, "asymmetry": 0.19, "isotope": "17O", "quadrupole_coupling_size_MHz": 2.95, "highest_NQR_line_MHz": 0.879}, "O2": {"Vzz_1e21_V_per_m2": 4.92, "asymmetry": 0.27, "isotope": "17O", "quadrupole_coupling_size_MHz": 3.05, "highest_NQR_line_MHz": 0.901}, "O3": {"Vzz_1e21_V_per_m2": 4.95, "asymmetry": 0.84, "isotope": "17O", "quadrupole_coupling_size_MHz": 3.06, "highest_NQR_line_MHz": 0.833}, "O4": {"Vzz_1e21_V_per_m2": 6.38, "asymmetry": 0.68, "isotope": "17O", "quadrupole_coupling_size_MHz": 3.95, "highest_NQR_line_MHz": 1.1}, "O5": {"Vzz_1e21_V_per_m2": 5.86, "asymmetry": 0.72, "isotope": "17O", "quadrupole_coupling_size_MHz": 3.63, "highest_NQR_line_MHz": 1.01}, "O6": {"Vzz_1e21_V_per_m2": 6.52, "asymmetry": 0.57, "isotope": "17O", "quadrupole_coupling_size_MHz": 4.04, "highest_NQR_line_MHz": 1.15}}}, "ground_state": {"method": "r²SCAN+U", "program": "dft", "energy_above_hull_meV_per_atom": 164, "magnetic_order": "antiferromagnetic"}, "notes_on_the_results": {"notes": ["In 10²¹ V/m², Vzz comes out as −61.3 (asymmetry 0.78) at Pu1, +58.8 (asymmetry 0.52) at Pu2, −44.5 (asymmetry 0.23) at Pu3 and −55.9 (asymmetry 0.28) at Pu4. That isn't given as a value, since the f shell may be partly filled, and this calculation can't be relied on for which of its orbitals are filled.", "Where the asymmetry is near 1, Vzz's sign and axis say little.", "The remaining notes are on the crystal's structure and ground state.", "The crystal's relaxation began in space group Immm with 17 atoms in the primitive cell, and didn't keep that symmetry.", "The ground state's moments on plutonium are the spins alone, without the orbital moments that spin–orbit coupling brings. The real moments on plutonium, and their order, may be quite different, or they may vanish.", "The electrons with a U may settle in several states, and this is the lowest that a search found in this cell.", "The ground state's band edges weren't searched for again with spin–orbit coupling, so its gap with that may be too wide."]}, "run_times": {"this_property": ["r²SCAN+U single point with electric field gradients (34 atoms, 144 k-points, spin-polarised): 6.4 min on 16 vCPUs (Intel Xeon)."]}}